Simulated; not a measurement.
{"step": "Ru(OH)* + H* → Ru* + H2O*", "face": "RuAl(110)", "about": "Part of a network of reactions for the thermal atomic layer deposition of RuAl on itself. The slab was cut from the crystal at rev-vdW-DF2's lattice (a = 2.993 Å), and is 6.3 Å thick, with its lowest 50% of atoms held and Al and Ru outermost. In rev-vdW-DF2 its surface energy is 42% above that of the lowest face that was tried, (100), at chemical potentials midway between those of the film's equilibria with its two neighbouring solids. In rev-vdW-DF2's tests of this slab with Cl, CO and an adatom, a finer k-mesh than the energies' moved an energy of adsorption by up to 0.007 eV (0.4%), a wider cell (where the site was the same) by 0.01 eV (0.6%), and more held layers by 0.05 eV (2.7%), where the percentages are of those energies' mean size. The clean slab has no moment in rev-vdW-DF2, but r²SCAN+rVV10 has a magnetic state that is 1 meV an atom lower, which isn't used.", "method": "Plane-wave PAW DFT in our DFT code. rev-vdW-DF2 made the structures and vibrations, from starts that learned potentials proposed, and r²SCAN+rVV10, optB88-vdW and RPBE are single points on those structures. optB88-vdW is close kin to rev-vdW-DF2, so their agreement shows little, and RPBE has no dispersion, so it binds large fragments too weakly. A star marks what is adsorbed. Each fragment is alone in its cell on a clean face, where a film that grows is crowded and rough. Energies are electronic, with no zero-point energy unless they say so. The slab is Al32Ru32, with its lowest 32 atoms held, in a cell of 1.01 nm² by 22.5 Å, with a dipole correction. Its k-mesh is 2×2 shifted for structures and 3×3 for energies, which are extrapolated from a Gaussian smearing of 0.2 eV. Each energy had a search for lower electronic states. rev-vdW-DF2's also tested for a magnet, and the other methods have spin only where it found one. Wavenumbers are with the slab held still, so by the reduced mass the stretch of a bond to one of its atoms is too low, by up to about half where that atom is much the lighter. Reactants and products are each at their lowest found, and apart, from runs that aren't among those timed here. Atoms count as bonded within 1.22 times the sum of their covalent radii plus 0.1 Å, and hollows of different stacking aren't told apart.", "search": "The learned potential PET-MAD began 36 scans and 80 guesses with the bonds half made, and refined the lowest. Another learned potential climbed from 32 copies of the lowest tops. DFT tried 1 of the lowest paths, and a lower one may exist. Moves between sites and conformers are taken to be faster than the step. One calculator jumped between all these structures, which is the likely cause of any warning on its trajectory's energy.", "known_errors": ["Against 15 barriers of small molecules on Ru, Rh, Ir and NiAl, derived from measurements (three are those of functionals that match molecular beams, one of them RPBE), the mean absolute error was 0.41 eV (46% of the mean size) in rev-vdW-DF2, 0.50 (55%) in r²SCAN+rVV10, 0.35 (39%) in optB88-vdW and 0.16 (18%) in RPBE. On average rev-vdW-DF2 put the 7 from the gas 0.56 eV (77%) too low, the 5 splittings on the surface 0.29 eV (31%) too low and the 3 recombinations 0.28 eV (22%) too high. In rev-vdW-DF2, 29 differences between them of over 0.2 eV (0.87 on average) were 58% off, and 86% had the right sign. So rev-vdW-DF2 missed our pass mark (0.2 eV and 25%, with differences under 50% off and 85% right in sign). RPBE met it. Trends between faces are barely tested. No measured case had a halogen, a precursor or a large ligand, or was on Mo or a silicide.", "In all 26 whole reactions that were checked against tabulated enthalpies (of metal halides, carbonyls and RuO₄), all four methods put the way from the gaseous precursor to the film too far uphill, by a mean 1.6 to 1.9 eV a molecule (47% to 57% of the mean size). Their spread doesn't show this error, and how it's shared among the steps is unknown.", "A random 162 steps were searched again on PET-MAD alone, about three times as hard and from another seed. In rev-vdW-DF2 its top was over 0.1 eV lower (about 14% of a typical barrier) in 24, and that much higher in 11. Only 10 of the lower ones were converged saddles that lead to the products, and those were at most 0.5 eV lower.", "As a test of the program alone, VASP made r²SCAN+rVV10 single points on the same structures for 1099 steps of smaller fragments without spin. Its barriers differed from our DFT code's by a mean 0.004 eV (0.6% of their mean size), and by at most 0.03."], "outcome": "The top is a saddle that was converged on DFT's forces, with a negative curvature along its mode. DFT relaxations from its two sides gave the structures before and after it. Those could stop at 0.05 eV/Å, so either may be a shelf and no true minimum. It's the highest point of a path of several stages, not all of which DFT followed.", "top_above_the_reactants_eV": {"rev-vdW-DF2": 1.4, "r²SCAN+rVV10": 1.52, "optB88-vdW": 1.4, "RPBE": 1.49, "range": "0.12 eV, 8% of their mean size (0.12 eV without RPBE)"}, "reaction_energy_eV": {"rev-vdW-DF2": 0.97, "r²SCAN+rVV10": 1.04, "optB88-vdW": 0.94, "RPBE": 0.99, "range": "0.10 eV, 10% of their mean size (0.10 eV without RPBE)", "signs": "agree"}, "rates": {"about": "By transition-state theory, at kT/h over the highest in free energy of the top and the two sides, with no tunnelling, diffusion or count of equivalent paths. Where two fragments meet, a constant is per site, and is to be multiplied by both coverages. The adsorbate's atoms vibrate harmonically on a rigid slab, with imaginary modes and those under 50 cm⁻¹ raised to that, which understates the entropy of what is loosely bound.", "°C": [200, 300, 400], "forward": {"rev-vdW-DF2_zero_point_change_to_the_top_eV": -0.04, "rev-vdW-DF2_prefactor_over_the_top_at_300_°C_per_s": "1.0e+12", "log10_rate_constant_per_s": {"rev-vdW-DF2": [-2.5, 0.0, 1.8], "r²SCAN+rVV10": [-3.8, -1.0, 0.9], "optB88-vdW": [-2.5, 0.1, 1.9], "RPBE": [-3.4, -0.7, 1.2], "range": [1.3, 1.1, 1.0], "range_without_RPBE": [1.3, 1.1, 1.0]}}, "backward": {"rev-vdW-DF2_zero_point_change_to_the_top_eV": -0.19, "rev-vdW-DF2_prefactor_over_the_top_at_300_°C_per_s": "4.8e+11", "log10_rate_constant_per_s": {"rev-vdW-DF2": [9.1, 9.5, 9.8], "r²SCAN+rVV10": [8.5, 9.1, 9.5], "optB88-vdW": [8.8, 9.3, 9.7], "RPBE": [8.4, 8.9, 9.4], "range": [0.7, 0.6, 0.4], "range_without_RPBE": [0.6, 0.4, 0.3]}}}, "in_rev-vdW-DF2": {"apart": {"Ru(OH)*": "Ru to 2 Al and 2 Ru", "H*": "H to 2 Ru", "Ru*": "Ru to 2 Al and 2 Ru", "H2O*": "O to 1 Ru"}, "along_the_path": {"before": {"eV_against_the_top_on_the_structures_mesh": -1.23, "parting_Ru1–O2_Å": 1.88, "forming_O2–H4_Å": 3.85, "bonded": "Ru to 2 Al and 2 Ru; H to 1 Al and 1 Ru"}, "top": {"eV_against_the_top_on_the_structures_mesh": 0.0, "parting_Ru1–O2_Å": 2.06, "forming_O2–H4_Å": 1.34, "bonded": "Ru to 2 Al and 2 Ru"}, "after": {"eV_against_the_top_on_the_structures_mesh": -0.7, "parting_Ru1–O2_Å": 2.25, "forming_O2–H4_Å": 0.97, "bonded": "Ru to 2 Al and 2 Ru"}}, "at_the_top": {"bonds_to_the_slab_Å": {"Ru1–Ru(s)": [2.31, 2.4], "Ru1–Al(s)": [2.48, 2.98]}, "own_bonds_Å": {"Ru1–O2": 2.06, "O2–H3": 0.98}, "bader_charge_e": -0.52, "bader_charges_e": {"Ru1": -0.19, "O2": -1.03, "H3": 0.54, "H4": 0.16}, "work_function_eV": {"clean": 4.91, "with_it": 4.58}, "d_band_centre_of_the_bonded_atoms_when_clean_eV": -0.83, "largest_move_of_a_slab_atom_Å": 0.14, "wavenumbers_cm-1": "1346i 96 107 150 210 256 336 443 613 825 1093 3545", "structure_Å": "Ru1 0.00 0.00 1.64; O2 1.75 -0.52 2.60; H3 2.12 0.16 3.20; H4 2.66 -0.72 1.64; Al(s) -2.15 1.37 0.11; Al(s) 1.40 -1.15 -0.05; Ru(s) -1.34 -1.12 0.00; Ru(s) 0.48 1.47 -0.06"}}, "run_times": ["a search for a fragment's poses with the learned potential PET-MAD (67 atoms): 150 s on 16 vCPUs (AMD EPYC).", "a search for a step's saddles with the learned potential PET-MAD (68 atoms): 3,313 s on 16 vCPUs (Intel Xeon).", "rev-vdW-DF2 search for a saddle and its ends in our DFT code, with the learned potential PET-MAD choosing the steps (68 atoms): 985 s on 16 vCPUs (Intel Xeon).", "rev-vdW-DF2 relaxation of a slab in our DFT code (64 atoms): 22 s on 16 vCPUs (AMD EPYC).", "rev-vdW-DF2 single point on a slab in our DFT code, with a search for lower electronic states, 3 runs (64 to 68 atoms): 40 to 566 s each on 16 vCPUs (Intel Xeon).", "r²SCAN+rVV10 single point on a slab in our DFT code, with a search for lower electronic states, 2 runs (64 to 68 atoms): 60 to 203 s each on 16 vCPUs (AMD EPYC, Intel Xeon).", "optB88-vdW single point on a slab in our DFT code, with a search for lower electronic states, 2 runs (64 to 68 atoms): 28 to 61 s each on 16 vCPUs (AMD EPYC, Intel Xeon).", "RPBE single point on a slab in our DFT code, with a search for lower electronic states, 2 runs (64 to 68 atoms): 21 to 22 s each on 16 vCPUs (AMD EPYC, Intel Xeon).", "searches for saddles and their ends with a learned potential, and not DFT (68 atoms): 6 s on one shared H100.", "rev-vdW-DF2 force constants of an adsorbate by finite differences in our DFT code (68 atoms): 226 s on 16 vCPUs (AMD EPYC)."]}